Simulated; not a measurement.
{"fragment": "Ni(CO)3", "formula": "NiC3O3", "covered_by": "Al*, 12 in the cell, or 12.8 a nm²", "face": "NiAl(110)", "about": "Part of a network of reactions for the thermal atomic layer deposition of NiAl on itself. The slab was cut from the crystal at rev-vdW-DF2's lattice (a = 2.881 Å), and is 6.2 Å thick, with its lowest 50% of atoms held and Al and Ni outermost. In rev-vdW-DF2 it had the lowest surface energy of 8 endings of 5 low-index faces that aren't polar, each in its smallest cell, at chemical potentials midway between those of the film's equilibria with its two neighbouring solids. In rev-vdW-DF2's tests of this slab with Cl, CO and an adatom, a finer k-mesh than the energies' moved an energy of adsorption by up to 0.02 eV (1.2%), a wider cell (where the site was the same) by 0.01 eV (1.1%), and more held layers by 0.04 eV (2.9%), where the percentages are of those energies' mean size.", "method": "Plane-wave PAW DFT in our DFT code. rev-vdW-DF2 made the structures and vibrations, from starts that learned potentials proposed, and r²SCAN+rVV10, optB88-vdW and RPBE are single points on those structures. optB88-vdW is close kin to rev-vdW-DF2, so their agreement shows little. RPBE has no dispersion, so it binds large fragments too weakly, to the slab and to each other. A star marks what is adsorbed. Energies are electronic, with no zero-point energy unless they say so. PET-MAD ran with D3 dispersion. The slab is Al32Ni32, with its lowest 32 atoms held, in a cell of 0.94 nm² by 25 Å, with a dipole correction. Its k-mesh is 2×2 shifted for structures and 3×3 for energies, which are extrapolated from a Gaussian smearing of 0.2 eV. Each energy had a search for lower electronic states. rev-vdW-DF2's also tested for a magnet, and the other methods have spin only where it found one. In a bond or a structure the slab's atoms are marked (s) and the layer's (l), and z is from the slab's highest atom under the layer alone. Atoms count as bonded within 1.22 times the sum of their covalent radii plus 0.1 Å, and hollows of different stacking aren't told apart. Wavenumbers are with the slab held still, so by the reduced mass the stretch of a bond to one of its atoms is too low, by up to about half where that atom is much the lighter. The layer is held still too, so the stretch of a heavy atom's bond to one of its light atoms can be several times too low. The layer serves as the surface. Its atoms stay near their places in the lowest arrangement found in which all touch the slab, and none of the slab's moves by over about 1.8 Å. Each energy is taken against that layer alone. Whatever the equation names is added to the whole layer. Whether such a layer would form, or last at a process's temperature, isn't tested here.", "the_layer_alone_in_rev-vdW-DF2": {"copies_by_their_bonds": {"Al to 2 Al and 2 Ni": 8, "Al to 2 Al": 4}, "contacts_of_bonding_length_between_copies": {"Al–Al": 24}}, "known_errors": ["Against 9 binding energies of H, O and small molecules on Ru, Rh and Ir, derived from measurements, the mean absolute error was 0.33 eV (29% of the mean size) in rev-vdW-DF2, 0.49 (43%) in r²SCAN+rVV10, 0.33 (29%) in optB88-vdW and 0.29 (25%) in RPBE. In rev-vdW-DF2, all of them were too strong. RPBE's error is mostly that of NH₃ and two alkanes, which it binds too weakly or not at all. In rev-vdW-DF2, 7 differences between them of over 0.2 eV (0.61 on average) were 25% off, and 100% had the right sign. So rev-vdW-DF2 missed our pass mark (0.2 eV and 25%, with differences under 50% off and 85% right in sign). Trends between faces are barely tested. No measured case had a halogen, a precursor or a large ligand, or was on Mo or a compound.", "In all 26 whole reactions that were checked against tabulated enthalpies (of metal halides, carbonyls and RuO₄), all four methods put the way from the gaseous precursor to the film too far uphill, by a mean 1.6 to 1.9 eV a molecule (47% to 57% of the mean size). Their spread doesn't show this error, and how it's shared among the steps is unknown.", "That check is of clean faces. Among spectators only two values were checked, water's binding among O on Ru and CO's barrier to burning among O on Rh (with 0.44 of a layer, against the measured 0.5), and the mean absolute error was 0.18 eV (20% of the mean size) in rev-vdW-DF2, 0.33 (37%) in r²SCAN+rVV10, 0.18 (21%) in optB88-vdW and 0.27 (30%) in RPBE. These are too few for a pass.", "A lower arrangement may exist. A fragment that is no step's reactant has seldom had such a start.", "Of 161 random states and tops on covered faces, a search twice as long from another seed found one lower by over 0.1 eV for 29 (18%), by 1.12 eV at most, and only a higher one for 25. It found one for 1 of the 2 that had none.", "In 14 random cases with no spin in the narrower cells, VASP's r²SCAN+rVV10 gave the saddles' heights over their two ends within 0.008 eV of this program's on average (1.0% of their mean size), and 0.04 eV at worst."], "search": "The learned potential PET-MAD relaxed 112 starts, and then 96 changes to the lowest. Another learned potential relaxed the lowest again, with more starts. DFT relaxed 5 of the proposed structures.", "reaction": "Ni(solid) + 3 CH4(g) + 3 H2O(g) → Ni(CO)3* + 9 H2(g)", "its_energy_eV": {"covered": {"rev-vdW-DF2": 5.03, "r²SCAN+rVV10": 5.89, "optB88-vdW": 4.65, "RPBE": 6.18, "range": "1.53 eV, 28% of their mean size (1.24 eV without RPBE)", "signs": "agree"}, "clean": {"rev-vdW-DF2": 4.53, "r²SCAN+rVV10": 5.15, "optB88-vdW": 4.31, "RPBE": 5.53}}, "rise_from_the_clean_face_eV": {"rev-vdW-DF2": 0.49, "r²SCAN+rVV10": 0.74, "optB88-vdW": 0.35, "RPBE": 0.65, "range": "0.39 eV, 70% of their mean size (0.39 eV without RPBE)", "signs": "agree"}, "in_rev-vdW-DF2": {"bonded": "Ni to 3 Al; C to 3 Al; O to 2 Al", "bonded_on_the_clean_face": "Ni to 2 Al and 2 Ni; C to 1 Ni (×2)", "bonds_to_the_slab_Å": {"Ni1–Al(l)": [2.49, 2.52, 2.54], "C4–Al(l)": [2.03, 2.05], "C4–Al(s)": [2.24], "O5–Al(l)": [1.85, 1.89]}, "own_bonds_Å": {"Ni1–C2": 1.81, "C2–O3": 1.15, "Ni1–C4": 1.98, "C4–O5": 1.51, "Ni1–C6": 1.77, "C6–O7": 1.15}, "bader_charge_e": "not given, as its basins were doubtful", "work_function_eV": {"the_layer_alone": 4.4, "with_it": 4.57}, "wavenumbers_cm-1": "25 39 58 86 121 133 144 273 319 364 409 434 439 473 475 507 552 588 689 1986 2042", "structure_Å": "Ni1 0.00 0.00 4.06; C2 1.18 -0.42 5.36; O3 1.94 -0.68 6.17; C4 1.16 -0.48 2.53; O5 2.55 -0.97 2.90; C6 -1.43 0.57 4.94; O7 -2.29 0.93 5.62; Al(l) -0.20 -2.02 2.57; Al(l) -1.46 0.77 2.13; Al(l) 1.05 1.54 2.41; Al(s) 0.78 -0.47 0.32; Al(l) 3.54 0.34 1.97; Al(l) 2.81 -2.64 2.16"}, "notes_on_the_results": {"doubts": ["Ni(CO)3* moves an atom of the slab or the layer by 1.53 Å, so it doesn't simply lie on the face as that was cut."]}, "run_times": ["a search for a fragment's layers with the learned potential PET-MAD (84 atoms): 852 s on 16 vCPUs (AMD EPYC).", "anneals by molecular dynamics, and relaxations with a learned potential, and not DFT (76 atoms): 113 s on one shared H100.", "relaxations with a learned potential, and not DFT, 2 runs (76 to 83 atoms): 1 to 22 s each on one shared H100.", "rev-vdW-DF2 relaxation of a slab in our DFT code, 10 runs (76 to 83 atoms): 21 to 323 s each on 16 vCPUs (AMD EPYC, Intel Xeon).", "rev-vdW-DF2 single point on a slab in our DFT code, with a search for lower electronic states, 4 runs (76 to 83 atoms): 26 to 250 s each on 16 vCPUs (AMD EPYC, Intel Xeon).", "a search for a fragment's poses with the learned potential PET-MAD (83 atoms): 1,053 s on 16 vCPUs (AMD EPYC).", "r²SCAN+rVV10 single point on a slab in our DFT code, with a search for lower electronic states, 2 runs (76 to 83 atoms): 98 to 126 s each on 16 vCPUs (AMD EPYC, Intel Xeon).", "optB88-vdW single point on a slab in our DFT code, with a search for lower electronic states, 2 runs (76 to 83 atoms): 43 to 48 s each on 16 vCPUs (Intel Xeon).", "RPBE single point on a slab in our DFT code, with a search for lower electronic states, 2 runs (76 to 83 atoms): 23 to 37 s each on 16 vCPUs (AMD EPYC).", "rev-vdW-DF2 force constants of an adsorbate by finite differences in our DFT code, 2 runs (83 atoms): 203 to 376 s each on 16 vCPUs (AMD EPYC, Intel Xeon)."]}